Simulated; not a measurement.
{"material": "amorphous SiO₂/largely crystalline HfO₂ with an oxide layer of 50% Ba and 50% Y, at 3.6×10¹⁴ cations/cm²", "family": "thinner and thicker dipole layers between amorphous silica and largely crystalline hafnia", "design": {"dopant": "Y", "codopant": "Ba", "share": 50, "cations": 4}, "added_cations_1e14_per_cm2": {"Ba": 1.81, "Y": 1.81}, "method": "Learned potentials made this structure. NEP89 quenched the two films, and PET-MAD relaxed them, and then, with every mass set to 25 u, melted the middle of the stack at 5000 K, held it at 3200 K for 4.5 ps, cooled it to 1400 K in 9 ps and then to 100 K, and relaxed it. r²SCAN at 500 eV (PAW, Γ point, dipole correction) then relaxed it for up to 12 steps, towards 0.12 eV/Å. Atoms tagged 0 stayed where the potentials put them, and those tagged 2 moved as one body. The undoped stacks' and crystalline oxides' values were calculated beforehand in the DFT code, with the same PAW files. A threshold shift is the vacuum step of a blank, which is the same stack with a layer of HfO₂, less this stack's. The blank's layer has as many cations as this one. What HSE06 adds to the blank is taken from a blank with eight. No cell was tested for whether bonds still join the silica to the hafnia.", "check_against_measurements": "At this dose the method failed its check. With La, Al and Y, mean shifts from the blank were 0.165 V off, where predicting no shift gives 0.166, though the three came out in the measured order. From the stack with no layer, which wasn't the check's zero, they were 0.05 V off. The measured values were interpolated or scaled from other doses, and the other elements and quantities are unchecked at this one. No measured shift was compared for Ba. Measured with Y alone, in other stacks: −0.14 V for 0.1 nm of its oxide, and −0.22 V for 0.7 nm (Zheng et al., IEEE Transactions on Electron Devices, 2022).", "limits": "There is no silicon channel, gate metal or fixed charge, and the layer was put at the interface by hand. The potentials have no explicit long-range electrostatics. PET-MAD's energies favour large dipoles more than r²SCAN's do, so it probably exaggerates differences between layers. The slab's free faces can set its gap. The melt's height is fixed by an assumed volume for each oxide, which the added thickness mostly repeats.", "note": "This is one small glass. Its step scatters from glass to glass by 0.6 to 1.2 V, depending on the layer, so only the mean of many is a prediction. A state's shares are as the DFT code divides it among the atoms, and another division would give other shares.", "zero_of_the_shifts": "The blank only adds HfO₂ to HfO₂, which should shift nothing, yet its vacuum step lies 0.21 ± 0.05 V from that of the stack with no layer, for an unknown cause. So the zero of these shifts is unsure by about that much, and those from the blank were mostly more negative than the measured ones.", "threshold_shift_of_all_cells_V": {"mean": -0.535, "standard_error": 0.074, "cells": 128, "mean_from_the_stack_with_no_layer": -0.322}, "r2SCAN": {"vacuum_step_hafnia_less_silica_eV": -0.632, "slab_gap_eV": 4.395, "highest_filled_state_shares": {"O": 0.95, "Si": 0.0, "Hf": 0.05, "Ba": 0.0, "Y": 0.0}, "lowest_empty_state_shares": {"O": 0.62, "Si": 0.14, "Hf": 0.11, "Ba": 0.11, "Y": 0.02}, "threshold_shift_V": -1.237, "largest_force_left_eV_per_angstrom": 0.103, "dopants": {"Ba": {"effective_coordination_number": 4.53, "oxygen_bond_angstrom": 2.651, "share_of_its_oxygens_on_Si": 0.3, "share_of_its_oxygens_on_Hf": 0.8}, "Y": {"effective_coordination_number": 5.29, "oxygen_bond_angstrom": 2.262, "share_of_its_oxygens_on_Si": 0.42, "share_of_its_oxygens_on_Hf": 0.75}}, "Si_O_Si_bridges": 45, "oxygens_on_one_Si": 6, "O_O_bonds": 0}, "structure_from_the_learned_potentials": {"cell_angstrom": [10.5, 10.5, 28.0], "elements": "O O O O Si O O Si Si Si O O Si O O O O Si Si O O O O O Si Si O Si O O O O O Si Si Si O Si Si Si Si O O O O O O Si O O O O O O O O O O Si Si Si O O Si O O Si O O O Si O O O Hf O O Hf O O O Hf O O Hf O Hf Hf O O O O Hf Hf Hf O O O Hf Hf O O O O O O O Hf Hf Hf Hf O O Hf Hf O O O O Hf O O Hf Hf O Hf O Hf O O O Hf O O O O O O Hf O O O O O Ba O O O O Ba Y Y O", "tags": "010010111110011101101110100110101000000001110010011010100001000001101110212112121222212221121112211222222211111112221111121121121212121222221211111111111", "positions_angstrom": [[6.782, 2.084, 7.426], [10.339, 8.036, 10.211], [2.41, 1.189, 8.223], [6.141, 0.869, 5.186], [0.989, 7.179, 11.112], [6.708, 7.78, 6.454], [5.192, 7.654, 11.847], [10.455, 0.745, 11.51], [10.212, 5.092, 9.695], [6.537, 8.627, 11.875], [2.218, 3.264, 11.777], [4.824, 8.987, 5.307], [7.979, 6.825, 6.872], [4.77, 2.299, 11.925], [4.634, 6.174, 9.8], [1.038, 5.748, 10.362], [10.348, 5.186, 8.108], [2.462, 0.334, 9.622], [8.792, 7.508, 9.817], [9.706, 1.882, 7.828], [1.367, 0.74, 10.724], [7.245, 8.428, 13.269], [8.876, 5.901, 10.167], [5.014, 4.557, 7.623], [5.214, 0.919, 11.011], [10.426, 5.354, 6.492], [1.465, 5.712, 6.04], [0.596, 3.562, 11.895], [2.222, 9.301, 9.19], [2.702, 5.34, 8.318], [10.299, 3.662, 10.463], [10.083, 3.88, 5.936], [10.476, 2.119, 12.429], [9.359, 0.531, 8.663], [7.016, 2.098, 5.813], [4.957, 0.007, 5.914], [5.346, 5.989, 5.364], [6.513, 0.741, 8.283], [1.21, 9.049, 7.946], [5.143, 7.518, 5.974], [9.977, 2.309, 6.282], [7.573, 8.255, 10.625], [10.238, 10.11, 12.637], [0.348, 4.49, 13.18], [9.336, 6.486, 5.997], [7.905, 10.429, 8.301], [3.844, 0.382, 10.402], [2.366, 6.455, 7.191], [0.948, 1.643, 5.947], [5.949, 10.21, 11.81], [6.148, 1.298, 9.758], [7.331, 5.355, 7.062], [0.297, 7.105, 12.522], [8.602, 1.874, 5.473], [3.998, 3.587, 9.853], [1.222, 7.476, 7.736], [6.362, 3.542, 5.413], [3.753, 7.246, 6.837], [2.174, 0.802, 6.627], [4.099, 6.609, 11.281], [5.979, 4.816, 6.343], [10.334, 9.829, 8.222], [5.356, 10.391, 7.512], [4.13, 4.898, 8.939], [1.809, 9.721, 6.599], [2.642, 7.382, 11.315], [3.76, 3.582, 11.45], [3.577, 0.885, 5.806], [9.378, 0.75, 10.287], [4.103, 5.088, 12.042], [0.216, 10.03, 14.242], [8.545, 7.534, 8.192], [7.667, 5.536, 20.987], [9.196, 6.818, 15.364], [2.415, 6.655, 21.284], [2.467, 6.859, 19.287], [0.865, 6.687, 17.182], [9.417, 1.403, 21.285], [0.31, 2.035, 16.883], [7.665, 8.062, 20.795], [7.618, 1.756, 17.107], [4.165, 4.071, 22.384], [4.157, 2.815, 20.801], [5.915, 8.028, 22.747], [2.415, 1.406, 21.285], [4.519, 4.223, 16.766], [5.917, 6.654, 21.279], [4.164, 9.32, 22.382], [2.418, 5.221, 22.814], [2.316, 4.073, 18.165], [5.652, 9.29, 18.637], [0.662, 8.061, 20.798], [7.473, 8.15, 18.678], [0.44, 6.471, 14.364], [4.139, 2.839, 18.568], [5.918, 5.22, 22.808], [0.663, 2.812, 20.803], [7.156, 7.16, 16.968], [6.056, 0.37, 17.439], [5.916, 1.404, 21.284], [9.416, 2.776, 22.756], [2.413, 8.028, 22.753], [5.915, 10.468, 22.811], [2.416, 10.47, 22.812], [4.165, 0.289, 20.992], [7.665, 2.812, 20.8], [7.655, 4.583, 17.072], [9.468, 5.735, 17.102], [7.742, 3.112, 18.633], [0.76, 2.889, 18.673], [4.05, 7.969, 18.674], [4.175, 6.734, 17.052], [10.473, 9.713, 18.126], [0.665, 9.317, 22.383], [7.666, 9.316, 22.381], [9.416, 10.466, 22.812], [5.899, 4.097, 18.917], [2.621, 9.027, 17.865], [5.914, 6.785, 19.173], [9.449, 0.577, 17.259], [9.307, 7.086, 18.875], [7.666, 0.287, 20.994], [2.591, 5.175, 16.4], [5.89, 5.526, 17.503], [9.415, 8.025, 22.75], [0.91, 8.066, 18.585], [9.636, 4.192, 18.584], [7.667, 4.07, 22.38], [5.948, 1.622, 19.178], [9.414, 5.219, 22.81], [5.846, 10.0, 15.65], [0.666, 4.068, 22.387], [2.432, 1.744, 19.199], [5.914, 2.779, 22.752], [0.726, 8.559, 14.635], [0.666, 0.285, 20.992], [0.668, 5.534, 20.994], [2.414, 2.779, 22.757], [9.418, 6.653, 21.281], [4.157, 8.064, 20.798], [9.38, 1.645, 19.116], [4.165, 5.538, 20.993], [7.899, 9.682, 17.467], [1.391, 0.608, 14.503], [3.226, 8.892, 15.282], [2.638, 3.594, 15.12], [0.304, 4.722, 15.875], [2.382, 6.419, 14.832], [9.401, 10.365, 15.221], [4.819, 2.483, 14.842], [0.751, 2.767, 14.809], [7.721, 8.672, 15.293], [4.403, 1.501, 17.1]]}, "structure_after_r2SCAN": {"cell_angstrom": [10.5, 10.5, 28.0], "elements": "O O O O Si O O Si Si Si O O Si O O O O Si Si O O O O O Si Si O Si O O O O O Si Si Si O Si Si Si Si O O O O O O Si O O O O O O O O O O Si Si Si O O Si O O Si O O O Si O O O Hf O O Hf O O O Hf O O Hf O Hf Hf O O O O Hf Hf Hf O O O Hf Hf O O O O O O O Hf Hf Hf Hf O O Hf Hf O O O O Hf O O Hf Hf O Hf O Hf O O O Hf O O O O O O Hf O O O O O Ba O O O O Ba Y Y O", "tags": "010010111110011101101110100110101000000001110010011010100001000001101110212112121222212221121112211222222211111112221111121121121212121222221211111111111", "positions_angstrom": [[6.782, 2.084, 7.426], [10.343, 8.013, 10.215], [2.41, 1.189, 8.223], [6.141, 0.869, 5.186], [0.995, 7.147, 11.108], [6.708, 7.78, 6.454], [5.204, 7.626, 11.852], [10.503, 0.68, 11.487], [10.226, 5.075, 9.698], [6.56, 8.585, 11.872], [2.25, 3.18, 11.738], [4.824, 8.987, 5.307], [7.979, 6.825, 6.872], [4.802, 2.272, 11.907], [4.64, 6.176, 9.789], [1.063, 5.736, 10.325], [10.348, 5.186, 8.108], [2.495, 0.318, 9.607], [8.801, 7.487, 9.818], [9.706, 1.882, 7.828], [1.395, 0.742, 10.681], [7.302, 8.352, 13.238], [8.885, 5.88, 10.165], [5.014, 4.557, 7.623], [5.236, 0.888, 11.01], [10.426, 5.354, 6.492], [1.465, 5.712, 6.04], [0.633, 3.486, 11.876], [2.244, 9.289, 9.17], [2.702, 5.34, 8.318], [10.318, 3.643, 10.462], [10.083, 3.88, 5.936], [10.502, 2.047, 12.412], [9.359, 0.531, 8.663], [7.016, 2.098, 5.813], [4.957, 0.007, 5.914], [5.346, 5.989, 5.364], [6.513, 0.741, 8.283], [1.21, 9.049, 7.946], [5.143, 7.518, 5.974], [9.977, 2.309, 6.282], [7.568, 8.233, 10.599], [10.386, 9.994, 12.571], [0.464, 4.408, 13.17], [9.336, 6.486, 5.997], [7.905, 10.429, 8.301], [3.876, 0.35, 10.388], [2.366, 6.455, 7.191], [0.948, 1.643, 5.947], [5.965, 10.175, 11.815], [6.168, 1.282, 9.764], [7.331, 5.355, 7.062], [0.305, 6.997, 12.508], [8.602, 1.874, 5.473], [4.009, 3.578, 9.84], [1.222, 7.476, 7.736], [6.362, 3.542, 5.413], [3.753, 7.246, 6.837], [2.174, 0.802, 6.627], [4.105, 6.59, 11.276], [5.979, 4.816, 6.343], [10.334, 9.829, 8.222], [5.356, 10.391, 7.512], [4.13, 4.898, 8.939], [1.809, 9.721, 6.599], [2.651, 7.364, 11.304], [3.782, 3.553, 11.44], [3.577, 0.885, 5.806], [9.392, 0.718, 10.291], [4.103, 5.067, 12.014], [0.448, 9.89, 14.15], [8.545, 7.534, 8.192], [7.971, 5.322, 20.91], [9.45, 6.651, 15.361], [2.719, 6.441, 21.207], [2.772, 6.649, 19.205], [1.18, 6.511, 17.101], [9.721, 1.19, 21.208], [0.613, 1.838, 16.794], [7.969, 7.848, 20.718], [7.903, 1.577, 17.029], [4.469, 3.858, 22.307], [4.461, 2.601, 20.724], [6.22, 7.814, 22.67], [2.719, 1.193, 21.208], [4.825, 4.027, 16.657], [6.221, 6.44, 21.202], [4.469, 9.107, 22.305], [2.722, 5.007, 22.737], [2.608, 3.868, 18.053], [5.946, 9.088, 18.583], [0.966, 7.848, 20.721], [7.751, 7.943, 18.593], [0.662, 6.327, 14.33], [4.422, 2.652, 18.489], [6.223, 5.006, 22.731], [0.968, 2.599, 20.726], [7.363, 7.008, 16.875], [6.351, 0.176, 17.4], [6.221, 1.19, 21.207], [9.72, 2.563, 22.679], [2.717, 7.815, 22.676], [6.22, 10.254, 22.734], [2.721, 10.256, 22.735], [4.469, 0.076, 20.915], [7.969, 2.598, 20.723], [7.964, 4.412, 17.021], [9.794, 5.52, 17.071], [8.032, 2.914, 18.565], [1.07, 2.675, 18.595], [4.346, 7.758, 18.601], [4.451, 6.535, 16.962], [10.776, 9.496, 17.98], [0.97, 9.103, 22.306], [7.97, 9.103, 22.304], [9.721, 10.253, 22.735], [6.185, 3.9, 18.833], [2.924, 8.829, 17.812], [6.211, 6.57, 19.094], [9.741, 0.393, 17.184], [9.598, 6.882, 18.782], [7.97, 0.073, 20.917], [2.901, 5.007, 16.305], [6.182, 5.328, 17.414], [9.719, 7.812, 22.673], [1.212, 7.871, 18.518], [9.941, 3.978, 18.525], [7.972, 3.856, 22.303], [6.258, 1.425, 19.104], [9.719, 5.006, 22.733], [6.108, 9.833, 15.605], [0.97, 3.855, 22.31], [2.736, 1.55, 19.118], [6.219, 2.566, 22.675], [0.984, 8.424, 14.53], [0.97, 0.072, 20.916], [0.972, 5.32, 20.917], [2.719, 2.565, 22.68], [9.722, 6.439, 21.204], [4.461, 7.85, 20.721], [9.68, 1.426, 19.031], [4.469, 5.324, 20.916], [8.188, 9.497, 17.408], [1.63, 0.466, 14.363], [3.48, 8.741, 15.236], [2.943, 3.426, 15.0], [0.608, 4.547, 15.823], [2.621, 6.257, 14.747], [9.65, 10.205, 15.142], [5.137, 2.262, 14.786], [1.044, 2.618, 14.746], [7.968, 8.498, 15.236], [4.697, 1.314, 17.04]]}, "run_times": ["melt and quench of 2 cells with the learned potential PET-MAD, 64 runs (153 atoms): 1,870 to 5,090 s each on 4 vCPUs (AMD EPYC, Intel Xeon).", "r²SCAN relaxation, 128 runs (153 atoms): 103 to 1,250 s each on 16 vCPUs (AMD EPYC, Intel Xeon).", "HSE06 single point, 4 runs (153 atoms): 381 to 768 s each on 16 vCPUs (AMD EPYC, Intel Xeon)."]}